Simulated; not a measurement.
{"formula": "Cs2AlTe3O12", "space_group": "R-3m", "property": "Bader charges", "method": {"name": "r²SCAN, with Bader's analysis of the density", "program": "our DFT code", "known_error": "In our tests on over 100 crystals, our DFT code's and VASP's mean charges of an element differed by 0.01 e in the median, and by about 0.3 e at most, in perchlorates, where our DFT code's match a calculation with all the electrons."}, "notes": ["A Bader charge is not an oxidation state: in a salt it's usually smaller, and in an alloy it also counts how the atoms share the space.", "Our own script averages the atoms' charges, and gives any maximum of the density on a bond between two like atoms of a non-metal or metalloid to those atoms.", "Electrons between the atoms, as in an electride, count as an atom's unless the density has a maximum there.", "The values leave out spin–orbit coupling.", "The remaining notes are on the crystal's structure and ground state.", "Without a U, r²SCAN can turn an insulating oxide or halide with moments into a metal.", "r²SCAN can give a metal moments that are too large, or that the real one lacks, and can choose the wrong order."], "caution": "The crystal's structure or ground state is in some doubt; see the notes after the results.", "values": {"mean_charges_e": {"Cs": 0.91, "Al": 2.61, "Te": 3.5, "O": -1.24}, "mean_basin_volumes_Å3": {"Cs": 32.4, "Al": 3.2, "Te": 8.4, "O": 13.6}}, "structure": {"cell": {"a": 7.216, "c": 17.067}, "sites": [["Cs", "6c", 0, 0, 0.3707], ["Al", "3a", 0, 0, 0], ["Te", "9d", 0.5, 0, 0.5], ["O", "18h", 0.1266, 0.8734, 0.9389], ["O", "18h", 0.1304, 0.8696, 0.1934]], "relaxed_in": "r²SCAN", "starting_structure": "a calculated one from the Materials Project"}, "ground_state": {"method": "r²SCAN", "program": "our DFT code", "energy_above_hull_meV_per_atom": 7, "magnetic_order": "ferromagnetic", "kind_of_order_is_decided_in_this_method": false}, "notes_on_the_results": {"notes": ["The remaining notes are on the crystal's structure and ground state.", "The magnetic order is undecided, since a rougher run with opposed spins, which are slight within the atomic spheres, ended near or below parallel spins and wasn't followed up.", "The ground state's Fermi level lies about 0.2 eV below a gap of about 1.8 eV, with 1 hole between them for every 18 atoms."]}, "run_times": {"this_property": ["Our DFT code, r²SCAN single point with Bader charges (18 atoms, 7×7×7 k-mesh, spin-polarised): 20 s on 16 vCPUs (AMD EPYC)."]}}